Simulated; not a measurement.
{"formula": "Hf3IrAl3Ge2", "space_group": "P-62m", "property": "plasma frequency and Fermi velocity", "method": {"name": "r²SCAN", "program": "The DFT code and BoltzTraP2 26.3.1", "known_error": "In our tests on 28 metals, its plasma frequencies missed the measured ones by 13% in the median and were mostly too high, most of all in the magnets Fe and FeSn, at 1.7 and 2.6 times the measured."}, "notes": ["BoltzTraP2 interpolated the bands from 126 irreducible k-points. The sums over the Fermi surface are at 300 K, without spin–orbit coupling. The plasma frequency is Drude's, unscreened. All electrons are taken to have one mean free path λ, which isn't calculated. Correlations that make electrons heavier are left out.", "These are the figures of the magnetic order that is given, and can change much with that order."], "caution": "The crystal's structure or ground state is in some doubt; see the notes after the results.", "structure": {"cell": {"a": 6.674, "c": 3.972}, "sites": [["Hf", "3f", 0.4115, 0, 0], ["Ir", "1a", 0, 0, 0], ["Al", "3g", 0.7611, 0, 0.5], ["Ge", "2d", "1/3", "2/3", 0.5]], "relaxed_in": "r²SCAN", "starting_structure": "a calculated one from the Alexandria database"}, "values": {"plasma_frequency_eV": 3.31, "rms_fermi_velocity_1e5_m_per_s": 3.59, "resistivity_times_mean_free_path_1e-16_ohm_m2": 19.0, "lowest_plasma_frequency_eV": 2.35, "highest_plasma_frequency_eV": 3.69, "resistivity_times_mean_free_path_along_best_axis_1e-16_ohm_m2": 16.2, "resistivity_times_mean_free_path_along_worst_axis_1e-16_ohm_m2": 29.1, "spin_polarisation_of_current_percent": -11}, "ground_state": {"method": "r²SCAN", "program": "dft", "energy_above_hull_meV_per_atom": 79, "magnetic_order": "ferromagnetic"}, "notes_on_the_results": {"notes": ["The plasma frequency is 3.69 eV in the ab plane and 2.35 along c, with a root mean square of 3.31.", "The resistivity times λ is 16.2 × 10⁻¹⁶ Ω m² in the ab plane and 29.1 along c, with a harmonic mean of 19.0.", "The mean plasma frequency is 2.21 eV for the majority spin and 2.46 eV for the minority spin, which add in squares. In these sums the two spins have 0.29 and 0.26 states per eV and atom, with root-mean-square velocities of 3.31 and 3.88 × 10⁵ m/s. With one relaxation time, the current's spin polarisation is 11%, in favour of the minority spin.", "The remaining notes are on the crystal's structure and ground state.", "DFT often gives a metal weak moments that the real one lacks, so this one's may not be real.", "The moments vanish in a run with spin–orbit coupling, so the magnetic order that is given may exist only without it."]}, "run_times": {"this_property": ["r²SCAN single point with band energies, 3 runs (9 atoms, 832 k-points, spin-polarised): from 22 s (bands at 56 k-points) to 43 s (bands at 320 k-points) on 16 vCPUs (AMD EPYC), summing to 92 s.", "BoltzTraP2, band interpolation and Boltzmann transport, 2 runs (9 atoms, 9 bands): 7 s (56 irreducible k-points) and 7 s (126 irreducible k-points) on 4 vCPUs (AMD EPYC).", "Together these used 25 vCPU-minutes."]}}